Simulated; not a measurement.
{"formula": "Cd2P2Se6", "space_group": "R-3", "property": "Bader charges", "method": {"name": "r²SCAN+rVV10, with Bader's analysis of the density", "program": "our DFT code", "known_error": "In our tests on over 100 crystals, our DFT code's and VASP's mean charges of an element differed by 0.01 e in the median, and by about 0.3 e at most, in perchlorates, where our DFT code's match a calculation with all the electrons."}, "notes": ["A Bader charge is not an oxidation state: in a salt it's usually smaller, and in an alloy it also counts how the atoms share the space.", "Our own script averages the atoms' charges, and gives any maximum of the density on a bond between two like atoms of a non-metal or metalloid to those atoms.", "The remaining notes are on the crystal's structure and ground state.", "The gap in r²SCAN+rVV10 is typically 20 to 30% too narrow, by our tests."], "structure": {"cell": {"a": 6.519, "c": 20.222}, "sites": [["Cd", "6c", 0, 0, 0.1721], ["P", "6c", 0, 0, 0.4441], ["Se", "18f", 0.013, 0.3281, 0.5875]], "relaxed_in": "r²SCAN+rVV10", "starting_structure": "a calculated one from the Materials Project"}, "values": {"mean_charges_e": {"Cd": 0.86, "P": 0.42, "Se": -0.43}, "mean_basin_volumes_Å3": {"Cd": 17.9, "P": 15.0, "Se": 30.4}}, "ground_state": {"method": "r²SCAN+rVV10", "program": "our DFT code", "energy_above_hull_meV_per_atom": 0, "magnetic_order": "none"}, "run_times": {"this_property": ["Our DFT code, r²SCAN+rVV10 single point with Bader charges (10 atoms, 196 k-points): 21 s on 4 vCPUs (AMD EPYC)."]}}